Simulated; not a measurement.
{"formula": "Al2W3O12", "space_group": "Pbcn", "property": "the optical frequencies, with the atoms that move in each", "method": {"name": "lattice dynamics at Γ, starting from the crystal as relaxed in optB88-vdW", "program": "VASP 6.6.1", "run_in": "optB88-vdW", "as_run": ["VASP calculated the vibrations at Γ from displacements in optB88-vdW, for the relaxed crystal."], "in_general": "The harmonic frequencies at the zone centre of the primitive cell are calculated in the ground state's own method and magnetic order, for a metal or an insulator. They leave out the longitudinal shift, anharmonicity and the rest of the zone, so they can't show that a crystal is stable. Against 15 or more crystals' measurements, r²SCAN's and HSE06's highest frequency was typically 2 or 3% off, more if soft. Our DFT code gives the force constants, or VASP the forces on displaced atoms, from which our own scripts take them. The scripts impose the crystal's symmetry and the acoustic sum rule, and find the modes."}, "notes": ["VASP calculated the vibrations at Γ from displacements in optB88-vdW, for the relaxed crystal."], "caution": "Some of these results are doubtful; see the notes after them.", "structure": {"cell": {"a": 12.609, "b": 9.124, "c": 9.198}, "sites": [["Al", "8d", 0.1205, 0.2503, 0.0356], ["W", "4c", 0, 0.5234, 0.25], ["W", "8d", 0.1449, 0.1004, 0.3787], ["O", "8d", 0.0193, 0.1785, 0.4227], ["O", "8d", 0.0623, 0.3663, 0.8852], ["O", "8d", 0.0984, 0.4085, 0.1688], ["O", "8d", 0.1402, 0.0936, 0.9043], ["O", "8d", 0.1737, 0.1346, 0.1912], ["O", "8d", 0.2433, 0.1798, 0.4937]], "relaxed_in": "optB88-vdW", "starting_structure": "a calculated one from the Materials Project"}, "values": {"lowest_optical_vibration_at_Γ_in_cm⁻¹": 3, "highest_vibration_at_Γ_without_the_longitudinal_shift_in_cm⁻¹": 1028}, "notes_on_the_results": {"notes": ["Optical vibrations at Γ in cm⁻¹, each with the element that has the largest share of its kinetic energy: 3 (87% O), 49 (51% O), 56 (61% W), 57 (61% W), 60 (61% W), 65 (62% W), 66 (63% W), 68 (59% W), 72 (63% W), 72 (58% W), 73 (64% W), 76 (71% W), 88 (68% O), 88 (61% W), 89 (65% O), 92 (90% O), 92 (63% O), 93 (53% W), 95 (63% W), 98 (47% W), 102 (66% W), 104 (63% W), 106 (73% W), 109 (72% O), 112 (54% W), 113 (58% W), 114 (73% W), 115 (74% W), 120 (71% W), 121 (58% W), 125 (50% O), 125 (65% W), 126 (79% W), 127 (62% W), 130 (75% W), 130 (70% W), 132 (49% O), 146 (89% O), 147 (69% O), 152 (61% O), 153 (50% O), 154 (64% W), 155 (50% W), 160 (74% O), 164 (85% O), 165 (54% W), 177 (76% O), 186 (82% O), 191 (76% O), 193 (85% O), 195 (76% O), 198 (81% O), 201 (84% O), 204 (77% O), 208 (75% O), 211 (91% O), 213 (83% O), 216 (93% O), 227 (83% O), 230 (84% O), 230 (81% O), 233 (87% O), 236 (90% O), 237 (93% O), 238 (85% O), 259 (82% O), 260 (85% O), 260 (97% O), 263 (75% O), 265 (95% O), 266 (78% O), 267 (86% O), 269 (89% O), 271 (77% O), 273 (91% O), 274 (66% O), 278 (87% O), 281 (77% O), 282 (79% O), 282 (95% O), 285 (78% O), 287 (79% O), 288 (80% O), 289 (89% O), 289 (88% O), 290 (89% O), 291 (90% O), 297 (83% O), 298 (92% O), 302 (84% O), 305 (89% O), 308 (82% O), 308 (82% O), 316 (93% O), 320 (90% O), 321 (77% O), 325 (86% O), 325 (89% O), 328 (86% O), 330 (85% O), 332 (92% O), 335 (91% O), 337 (77% O), 337 (82% O), 339 (88% O), 342 (85% O), 342 (81% O), 347 (70% O), 351 (97% O), 353 (78% O), 355 (90% O), 356 (90% O), 357 (65% O), 362 (95% O), 363 (77% O), 364 (89% O), 371 (95% O), 374 (90% O), 375 (83% O), 375 (79% O), 378 (94% O), 379 (90% O), 379 (83% O), 379 (89% O), 380 (75% O), 383 (89% O), 385 (94% O), 391 (84% O), 392 (75% O), 418 (74% Al), 420 (65% Al), 425 (69% Al), 426 (60% Al), 426 (67% Al), 427 (74% Al), 429 (64% Al), 432 (65% Al), 433 (64% Al), 433 (54% Al), 436 (56% Al), 438 (64% Al), 440 (51% Al), 442 (55% Al), 446 (58% Al), 458 (53% Al), 458 (68% Al), 462 (71% Al), 465 (65% Al), 468 (69% Al), 469 (52% Al), 487 (68% Al), 500 (70% Al), 502 (70% Al), 824 (90% O), 825 (90% O), 826 (90% O), 828 (90% O), 829 (90% O), 835 (89% O), 835 (89% O), 838 (90% O), 839 (90% O), 839 (90% O), 850 (90% O), 868 (90% O), 871 (90% O), 871 (91% O), 876 (91% O), 876 (90% O), 880 (91% O), 882 (91% O), 882 (91% O), 883 (91% O), 884 (91% O), 888 (91% O), 888 (91% O), 890 (91% O), 890 (91% O), 901 (91% O), 903 (91% O), 904 (92% O), 905 (91% O), 966 (94% O), 972 (96% O), 972 (92% O), 984 (97% O), 992 (96% O), 1003 (98% O), 1005 (96% O), 1007 (96% O), 1007 (98% O), 1009 (98% O), 1011 (97% O), 1011 (94% O), 1013 (97% O), 1015 (92% O), 1022 (96% O), 1022 (97% O), 1024 (98% O), 1025 (100% O), 1028 (95% O). In a polar crystal these are the transverse frequencies.", "The lowest frequency is too near zero to tell whether the crystal would distort, since for such a vibration a real one under 20 cm⁻¹ can't be told from an imaginary one.", "Each element's frequency in cm⁻¹, if one of its atoms moved in every primitive cell, all in step, with the other atoms held, as a root mean square over sites and directions: Al 408, W 311 and O 568. The root mean square of all the frequencies at Γ, with the three acoustic ones as zero, is 514 cm⁻¹."], "on_the_method": {"caveats": ["The lowest frequency is too near zero to tell whether the crystal would distort, since for such a vibration a real one under 20 cm⁻¹ can't be told from an imaginary one."]}}, "run_times": {"this_calculation": ["VASP, optB88-vdW forces in one displaced cell for Γ phonons, 51 runs (68 atoms, 8 k-points): 21 min to 3.8 h each on 16 vCPUs, summing to 53 h."]}}